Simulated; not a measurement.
{"formula": "SrMgGe", "space_group": "P4/nmm", "property": "plasma frequency and Fermi velocity", "method": {"name": "r²SCAN", "program": "The DFT code and BoltzTraP2 26.3.1", "known_error": "In our tests on 28 metals, its plasma frequencies missed the measured ones by 13% in the median and were mostly too high, most of all in the magnets Fe and FeSn, at 1.7 and 2.6 times the measured."}, "caution": "Some of these results are doubtful; see the notes after them.", "values": {"plasma_frequency_eV": null, "rms_fermi_velocity_1e5_m_per_s": null, "resistivity_times_mean_free_path_1e-16_ohm_m2": null}, "structure": {"origin_choice": 2, "cell": {"a": 4.555, "c": 7.567}, "sites": [["Sr", "2c", 0.25, 0.25, 0.3406], ["Mg", "2a", 0.75, 0.25, 0], ["Ge", "2c", 0.25, 0.25, 0.7806]], "relaxed_in": "r²SCAN", "starting_structure": "a calculated one from the Open Quantum Materials Database"}, "ground_state": {"method": "r²SCAN", "program": "dft", "energy_above_hull_meV_per_atom": 0, "magnetic_order": "none"}, "notes_on_the_results": {"notes": ["BoltzTraP2 interpolated the bands from 792 irreducible k-points. The sums over the Fermi surface are at 300 K, without spin–orbit coupling. The plasma frequency is Drude's, unscreened. All electrons are taken to have one mean free path λ, which isn't calculated. Correlations that make electrons heavier are left out. The figures below failed a check, so they are only a guide, and aren't given as values.", "The plasma frequency is 0.43 eV in the ab plane and 0.16 along c, with a root mean square of 0.36. The root-mean-square velocity is 2.79 × 10⁵ m/s. On their own k-mesh, these sums have 0.017 states per eV and atom at the Fermi level.", "The resistivity times λ is 835 × 10⁻¹⁶ Ω m² in the ab plane and 4700 along c, with a harmonic mean of 1200. A product of over 999 isn't given as a value, since it is only rough, and the k-mesh's noise can make it far too low.", "With under 0.02 states per eV and atom at the Fermi level the sums are unsure, since the k-meshes may miss or misjudge such small pockets of carriers.", "A plasma frequency under 0.2 eV may be mostly the k-mesh's noise.", "The remaining notes are on the crystal's structure and ground state.", "The ground state's bands, in r²SCAN, touch or overlap only slightly, and that functional can close a real gap."]}, "run_times": {"this_property": ["r²SCAN single point with band energies, 2 runs (6 atoms, 294 k-points): 12 s (bands at 60 k-points) and 16 s (bands at 129 k-points) on 4 vCPUs (AMD EPYC).", "r²SCAN single point with band energies, 5 runs (6 atoms, 294 k-points): from 8 s (bands at 320 k-points) to 12 s (bands at 792 k-points) on 16 vCPUs (AMD EPYC), summing to 46 s.", "BoltzTraP2, band interpolation and Boltzmann transport, 4 runs (6 atoms): from 3 s (3 bands, 60 irreducible k-points) to 6 s (4 bands, 792 irreducible k-points) on 4 vCPUs (AMD EPYC), summing to 15 s.", "Together these used 15 vCPU-minutes."]}}